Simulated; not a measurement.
{"formula": "K6NbTlAs4", "space_group": "Pnma", "property": "orbital make-up of the electronic states", "method": {"name": "r²SCAN+rVV10, with Löwdin's projections of the states", "program": "our DFT code", "known_error": "In our tests on 61 crystals, our DFT code and VASP agreed within 0.05 eV on a centre and 1 point on a share nine times in ten, but another choice of orbitals often changes a share by 10 to 60% of itself, and typically moves a centre by 0.1 eV, or by 0.3 for an early metal's d and 0.7 for a metal's p."}, "notes": ["Our DFT code projects the states on free atoms' orbitals, made orthogonal by Löwdin's method, and our own script averages over energy, so counts and shares are approximate.", "A shell's centre is the mean energy of the middle 80% of its filled states, over all its element's atoms, and its marks are the means around their 10% and 90% points. Its count includes its share of the bonds, so a formally empty shell has one too.", "Energies are from the valence-band top, and states are counted down to −17 eV. A shell may have gaps between its marks, so its centre is a mean and needn't be a level. Weight in a distant band can pull a mark far out, and the centre too.", "The shares of the highest filled and the lowest empty state are means over any states that are degenerate with them. Those within 0.3 eV can differ, since a flatter band nearby can outweigh that state.", "The rest of the states lies in shells that aren't named, such as most elements' outer s, or in no orbital, as between the atoms. Most metals' empty p shells aren't projected on, so their neighbours' counts and shares take in part of that weight.", "These states are calculated without spin–orbit coupling, which would split Tl 6p.", "The remaining notes are on the crystal's structure and ground state.", "The gap in r²SCAN+rVV10 is typically 20 to 30% too narrow, by our tests."], "structure": {"cell": {"a": 18.87, "b": 10.43, "c": 7.497}, "sites": [["K", "4c", 0.0035, 0.25, 0.0682], ["K", "4c", 0.1555, 0.25, 0.297], ["K", "8d", 0.0783, 0.0242, 0.7181], ["K", "8d", 0.242, 0.5409, 0.4888], ["Nb", "4c", 0.3317, 0.25, 0.5992], ["Tl", "4c", 0.4487, 0.25, 0.9491], ["As", "4c", 0.2062, 0.25, 0.7004], ["As", "4c", 0.3321, 0.25, 0.2711], ["As", "8d", 0.101, 0.5553, 0.2086]], "relaxed_in": "r²SCAN+rVV10", "starting_structure": "a measured one from the Crystallography Open Database"}, "values": {"filled_shells": {"K 3p": {"electrons_per_atom": 6.0, "centre_eV": -14.48, "lower_mark_eV": -15.1, "upper_mark_eV": -14.0}, "Nb 4d": {"electrons_per_atom": 4.1, "centre_eV": null, "lower_mark_eV": null, "upper_mark_eV": -1.1}, "Tl 6s": {"electrons_per_atom": 1.7, "centre_eV": -5.36, "lower_mark_eV": -7.6, "upper_mark_eV": -1.7}, "Tl 6p": {"electrons_per_atom": 1.7, "centre_eV": null, "lower_mark_eV": null, "upper_mark_eV": -0.5}, "As 4s": {"electrons_per_atom": 1.7, "centre_eV": -9.38, "lower_mark_eV": -10.2, "upper_mark_eV": -8.2}, "As 4p": {"electrons_per_atom": 4.2, "centre_eV": -1.23, "lower_mark_eV": -2.4, "upper_mark_eV": -0.2}}, "shares_within_0.3_eV_of_the_valence_band_top_percent": {"As 4p": 86, "Tl 6p": 4, "Nb 4d": 2, "Tl 6s": 1, "the rest": 7}, "shares_within_0.3_eV_of_the_conduction_band_bottom_percent": {"Nb 4d": 35, "Tl 6p": 19, "As 4p": 18, "As 4s": 4, "Tl 6s": 1, "the rest": 22}, "shares_of_the_highest_filled_state_percent": {"As 4p": 91, "Nb 4d": 1, "Tl 6p": 1, "Tl 6s": 1, "the rest": 6}, "shares_of_the_lowest_empty_state_percent": {"Nb 4d": 33, "Tl 6p": 22, "As 4p": 11, "As 4s": 6, "Tl 6s": 2, "the rest": 27}}, "ground_state": {"method": "r²SCAN+rVV10", "program": "our DFT code", "energy_above_hull_meV_per_atom": 0, "magnetic_order": "none"}, "notes_on_the_results": {"notes": ["Part of Nb 4d lies far down, among the s bands, which pull its lower mark down to −5.6 eV, and can pull its centre too, which comes out at −1.71 eV, so neither is given as a value.", "Part of Tl 6p lies far down, among the s bands, which pull its lower mark down to −9.4 eV, and can pull its centre too, which comes out at −2.15 eV, so neither is given as a value.", "The highest energy at which K 3p holds most of the states is −13.88 eV, and the next band begins 2.35 eV above that."]}, "run_times": {"this_property": ["Our DFT code, r²SCAN+rVV10 single point with density of states (48 atoms, 36 k-points, 144-point k-mesh for the density of states): 5.8 min on 16 vCPUs (AMD EPYC)."]}}